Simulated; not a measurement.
{"formula": "C15H18Cl2O3", "space_group": "P-1", "property": "spin–orbit splittings at the band edges", "method": {"name": "r²SCAN with spin–orbit coupling", "program": "dft", "known_error": "In our tests on 11 semiconductors with no atom heavier than tellurium, r²SCAN's split-off energies were typically 5% under the measured ones (in Carrier and Wei, arXiv:cond-mat/0403409), while its gaps are usually too narrow, and its spin splittings have had only one test against measurement (Sakano et al., arXiv:1205.3005)."}, "notes": ["The bands, and so the gap, were made self-consistent with spin–orbit coupling, with no atom moved.", "The crystal has an inversion, which with time reversal keeps every level twofold, so no band's spins are split.", "Coordinates of k are in the reciprocal axes of the conventional cell.", "The remaining notes are on the crystal's structure and ground state.", "In a crystal of molecules, the gap in r²SCAN+rVV10 was typically 35 to 45% narrower than by G₀W₀ in our tests."], "structure": {"cell": {"a": 7.178, "b": 8.347, "c": 12.498, "alpha": 74.62, "beta": 87.25, "gamma": 86.22}, "sites": [["C", "2i", -0.0063, 0.1712, 0.2195], ["C", "2i", 0.0415, 0.7232, 0.9875], ["C", "2i", 0.0498, 0.5764, 0.3486], ["C", "2i", 0.0842, 0.1976, 0.5686], ["C", "2i", 0.0905, 0.2388, 0.1073], ["C", "2i", 0.1046, 0.2983, 0.6399], ["C", "2i", 0.221, 0.0777, 0.5563], ["C", "2i", 0.2304, 0.1677, 0.9472], ["C", "2i", 0.2386, 0.12, 0.0733], ["C", "2i", 0.2701, 0.2781, 0.6989], ["C", "2i", 0.3067, 0.3929, 0.7705], ["C", "2i", 0.3616, 0.3045, 0.8909], ["C", "2i", 0.3822, 0.0553, 0.6168], ["C", "2i", 0.4067, 0.1562, 0.6867], ["C", "2i", 0.4603, 0.5053, 0.7121], ["H", "2i", 0.0009, 0.4509, 0.3646], ["H", "2i", 0.0423, 0.7851, 0.4783], ["H", "2i", 0.0597, 0.9504, 0.7746], ["H", "2i", 0.124, 0.7465, 0.7666], ["H", "2i", 0.1125, 0.6079, 0.2645], ["H", "2i", 0.0921, 0.1567, 0.2859], ["H", "2i", 0.1581, 0.5718, 0.4079], ["H", "2i", 0.1492, 0.3581, 0.1044], ["H", "2i", 0.1813, 0.4715, 0.7768], ["H", "2i", 0.2011, 0.0013, 0.5003], ["H", "2i", 0.2005, -0.0084, 0.1078], ["H", "2i", 0.2548, 0.0627, 0.9107], ["H", "2i", 0.3522, 0.3996, 0.9372], ["H", "2i", 0.379, 0.1292, 0.0999], ["H", "2i", 0.3731, 0.7144, 0.0696], ["H", "2i", 0.4148, 0.5668, 0.3033], ["H", "2i", 0.4666, 0.8594, 0.2669], ["H", "2i", 0.4884, 0.9602, 0.6093], ["O", "2i", 0.0368, 0.2304, 0.9248], ["O", "2i", 0.1985, 0.6587, 0.9907], ["O", "2i", 0.4563, 0.7723, 0.1044], ["Cl", "2i", 0.3906, 0.6327, 0.5796], ["Cl", "2i", 0.4677, 0.3616, 0.2078]], "relaxed_in": "r²SCAN+rVV10", "starting_structure": "a measured one from the Crystallography Open Database"}, "values": {"r²SCAN_gap_without_the_coupling_eV": 4.32, "r²SCAN_gap_with_the_coupling_eV": 4.32, "valence_top_at": "zone-boundary point k = (0, 0.5, 0)", "conduction_bottom_at": "zone-boundary point k = (0.5, 0.5, 0.5)", "valence_spin_splitting_meV": 0, "valence_spin_splitting_coefficient_α_eV_Å": 0, "conduction_spin_splitting_meV": 0, "conduction_spin_splitting_coefficient_α_eV_Å": 0}, "ground_state": {"method": "r²SCAN+rVV10", "program": "dft", "energy_above_hull_meV_per_atom": 169, "magnetic_order": "none"}, "notes_on_the_results": {"notes": ["Without the coupling, neither edge is a threefold level that lies clear of the other bands, so no split-off energy is given.", "The remaining notes are on the crystal's structure and ground state.", "Its volume ends 8% smaller than in the measured structure from which it began. The calculation leaves out thermal and zero-point expansion."]}, "run_times": {"this_property": ["r²SCAN single point, 2 runs (76 atoms): 10 s (18 k-points) and 20 s (64 k-points) on 16 vCPUs (AMD EPYC).", "r²SCAN single point with band energies, 3 runs (76 atoms, 18 k-points): from 11 s (bands at 15 k-points) to 49 s (bands at 59 k-points) on 16 vCPUs, summing to 90 s.", "r²SCAN+SOC single point with band energies (76 atoms, 18 k-points, with a search for the band edges over many further k-points): 30 s on 16 vCPUs (AMD EPYC).", "Together these used 40 vCPU-minutes."]}}